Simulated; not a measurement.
{"formula": "Ca4Al6O12Te", "space_group": "I-43m", "property": "surface energy and band edges", "of": {"face": "(1 0 0)", "termination": "half a plane of Al, with 2 Ca at 0.49 Å beneath it as cut"}, "method": {"name": "r²SCAN on a slab", "program": "dft"}, "notes": ["The cut leaves half of one plane on each side, and a face that ends in a whole plane can have very different values.", "The slab is bare and stoichiometric. A learned potential (PET-OMat) chose its cut and starting positions, from which r²SCAN relaxed it, with its middle held.", "The values leave out spin–orbit coupling.", "The remaining notes are on the crystal's structure and ground state.", "The gap in r²SCAN is typically 20 to 30% too narrow, by our tests.", "With spin–orbit coupling a gap in r²SCAN is usually too narrow, so it needn't be nearer the real one than the gap without."], "caution": "Some of these results are doubtful; see the notes after them.", "structure": {"cell": {"a": 9.161}, "sites": [["Ca", "8c", 0.1968, 0.1968, 0.1968], ["Al", "12d", 0.25, 0.5, 0], ["O", "24g", 0.1504, 0.1504, 0.4371], ["Te", "2a", 0, 0, 0]], "relaxed_in": "r²SCAN", "starting_structure": "a calculated one from the Materials Project", "slab": {"atoms": 115, "thickness_A": 22.9, "surface_cell": {"a": 9.16, "b": 9.16, "gamma": 90.0}}}, "values": {"surface_energy_J_per_m2": null, "ionisation_energy_eV": null, "electron_affinity_eV": null}, "ground_state": {"method": "r²SCAN", "program": "dft", "energy_above_hull_meV_per_atom": 0, "magnetic_order": "none"}, "notes_on_the_results": {"notes": ["More than 3.5 Å below the face, neighbouring atoms move 0.5 Å against each other as the slab relaxes, so it may no longer be a piece of this crystal. So its figures are unreliable, and none is given as a value.", "The cut breaks 4.8 Al–O (1.75 Å) and 4.8 Ca–O (2.28 Å) bonds per nm², besides 9.5 Ca–O (3.09 Å) contacts, for the two new faces together."], "on_the_method": {"known_error": "None applies, since it gives no value."}}, "run_times": {"this_property": ["The learned potential PET-OMat, first guess at the structure, which DFT may not use (23 atoms): 10 s on 4 vCPUs (AMD EPYC).", "The learned potential PET-OMat, screening and relaxations of candidate slabs, 6 runs: from 2.1 min (at most 128 atoms, 1 face) to 8.2 min (at most 128 atoms, 7 faces) on 16 vCPUs (AMD EPYC), summing to 23 min.", "r²SCAN single point, 20 runs: from 32 s (69 atoms, 9 k-points, cell with vacuum) to 9.7 min (138 atoms, 24 k-points, cell with vacuum) on 16 vCPUs (AMD EPYC), summing to 54 min.", "r²SCAN single point, 6 runs (23 atoms): from 10 s (54 k-points) to 5.0 min (539 k-points) on 4 vCPUs, summing to 7.6 min.", "r²SCAN relaxation in a fixed cell (69 atoms, 4 k-points, cell with vacuum, 15 steps): 7 s on one H100 GPU.", "r²SCAN relaxation in a fixed cell (115 atoms, 4 k-points, cell with vacuum, 9 steps): 95 s on 16 vCPUs (AMD EPYC).", "r²SCAN single point with band energies (115 atoms, 9 k-points, bands at 12 k-points, cell with vacuum): 2.0 min on 16 vCPUs (AMD EPYC).", "r²SCAN single point with band energies (23 atoms, 3×3×3 k-mesh, bands at 1 k-point): 11 s on 4 vCPUs (AMD EPYC).", "HSE06 single point with band energies (23 atoms, 3×3×3 k-mesh, bands at 1 k-point): 37 s on 16 vCPUs (AMD EPYC).", "Together these used 22 vCPU-hours and 7 s of an H100.", "These runs were for 8 cuts of its faces together."]}}